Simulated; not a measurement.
{"formula": "Cs5SbO4F2", "space_group": "Amm2", "property": "spin–orbit splittings at the band edges", "method": {"name": "r²SCAN with spin–orbit coupling", "program": "dft", "known_error": "In our tests on 11 semiconductors with no atom heavier than tellurium, r²SCAN's split-off energies were typically 5% under the measured ones (in Carrier and Wei, arXiv:cond-mat/0403409), while its gaps are usually too narrow, and its spin splittings have had only one test against measurement (Sakano et al., arXiv:1205.3005)."}, "notes": ["The bands, and so the gap, were made self-consistent with spin–orbit coupling, with no atom moved.", "The remaining notes are on the crystal's structure and ground state.", "The gap in r²SCAN+rVV10 is typically 20 to 30% too narrow, by our tests."], "structure": {"cell": {"a": 8.409, "b": 10.667, "c": 6.919}, "sites": [["Cs", "2a", 0, 0, 0], ["Cs", "8f", 0.2625, 0.1796, 0.4953], ["Sb", "2b", 0.5, 0, -0.0006], ["O", "4c", 0.3178, 0, 0.1589], ["O", "4e", 0.5, 0.1426, 0.8371], ["F", "4d", 0, 0.2262, 0.7547]], "relaxed_in": "r²SCAN+rVV10", "starting_structure": "a calculated one from the Alexandria database"}, "values": {"r²SCAN_gap_without_the_coupling_eV": 3.64, "r²SCAN_gap_with_the_coupling_eV": 3.64, "valence_top_at": "Γ", "conduction_bottom_at": "Γ", "valence_split_off_energy_eV": 0.06, "valence_spin_splitting_meV": 1, "valence_spin_splitting_coefficient_α_eV_Å": 0.06, "conduction_spin_splitting_meV": 0, "conduction_spin_splitting_coefficient_α_eV_Å": "under 0.05"}, "ground_state": {"method": "r²SCAN+rVV10", "program": "dft", "energy_above_hull_meV_per_atom": 30, "magnetic_order": "none"}, "notes_on_the_results": {"notes": ["Without the coupling, the valence edge at Γ has three levels within 112 meV. With it, the second pair of levels there lies 82 meV lower than the first, and the third 133 meV lower. That fits one threefold level which the crystal field has split, with a split-off energy of 60 meV, though the levels' orbitals weren't examined.", "Without the coupling, the conduction edge isn't a threefold level that lies clear of the other bands, so it gets no split-off energy.", "Spins at the valence edge: the band's two branches lie within 1 meV of each other. Near Γ they part by 2αk, with a linear coefficient α of 0.06 eV Å along [1 0 0] and next to nothing across it. The spins keep mostly to one axis, along [0 1 0]. Their component along it makes up 96% of their squared length, with each direction of k weighted by its splitting squared. Rashba's pattern makes up 69% of the spins' squared length, with the same weights.", "Spins at the conduction edge: the band's two branches lie within 1 meV of each other. Near Γ they have no splitting that is linear in k, or one with a coefficient under 0.05 eV Å. The fit gives about 0.006, which is too small to be resolved here."]}, "run_times": {"this_property": ["r²SCAN single point, 2 runs (12 atoms): 18 s (45 k-points) and 51 s (144 k-points) on 4 vCPUs (Intel Xeon).", "r²SCAN single point with band energies (12 atoms, 45 k-points, bands at 56 k-points): 5 s on 16 vCPUs (AMD EPYC).", "r²SCAN single point with band energies (12 atoms, 45 k-points, bands at 4 k-points): 17 s on 4 vCPUs (Intel Xeon).", "r²SCAN+SOC single point with band energies (12 atoms, 45 k-points, with a search for the band edges over many further k-points): 61 s on 16 vCPUs (Intel Xeon).", "Together these used 23 vCPU-minutes."]}}